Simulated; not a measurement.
{"formula": "BaMg6Bi4", "space_group": "I4/mmm", "property": "band gap", "method": {"name": "HSE06, without phonons or spin–orbit coupling, but for the values that name the coupling", "program": "dft", "known_error": "In our tests HSE06 closed several narrow gaps, of up to 0.3 eV, and an optical one of 0.75 eV. A zero can also be false where the real crystal has a lower symmetry."}, "structure": {"cell": {"a": 4.672, "c": 30.162}, "sites": [["Ba", "2a", 0, 0, 0], ["Mg", "4d", 0, 0.5, 0.25], ["Mg", "8g", 0, 0.5, 0.1196], ["Bi", "4e", 0, 0, 0.1853], ["Bi", "4e", 0, 0, 0.439]], "relaxed_in": "r²SCAN+rVV10", "starting_structure": "a calculated one from the Alexandria database"}, "values": {"band_gap_eV": 0.0, "band_gap_with_spin_orbit_eV": 0.0}, "ground_state": {"method": "r²SCAN+rVV10", "program": "dft", "energy_above_hull_meV_per_atom": 117, "band_gap_eV": 0.0, "band_gap_with_spin_orbit_eV": 0.0, "magnetic_order": "none"}, "notes_on_the_results": {"notes": ["When HSE06 is made self-consistent with spin–orbit coupling, there is still no gap."]}, "run_times": {"this_property": ["HSE06 single point with band energies (11 atoms, 49 k-points, bands at 9 k-points): 30 s on 16 vCPUs (AMD EPYC).", "r²SCAN+SOC single point with band energies (11 atoms, 100 k-points, with a search for the band edges over many further k-points): 26 s on 16 vCPUs (AMD EPYC).", "HSE06+SOC single point with band energies (11 atoms, 49 k-points, bands at 4 k-points): 1.7 min on 32 vCPUs (AMD EPYC).", "r²SCAN single point, 2 runs (11 atoms): 5 s (25 k-points) and 10 s (256 k-points) on 4 vCPUs (AMD EPYC).", "r²SCAN single point with band energies (11 atoms, 144 k-points, bands at 91 k-points): 14 s on 16 vCPUs (Intel Xeon).", "Together these used 74 vCPU-minutes."]}}